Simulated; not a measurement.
{"formula": "NiIr3", "space_group": "Cmmm", "property": "magnetic ordering temperature, exchange couplings and magnons", "method": {"name": "r²SCAN linear response, with a classical Monte Carlo", "program": "The DFT code and UppASD 6.0.2"}, "notes": ["The spins are turned slightly, with all the electrons free to relax, and the energy is mapped on E = −Σ J e·e over pairs of unit vectors, so a positive J favours parallel spins.", "The Curie–Weiss temperature is much rougher than an ordering temperature, and can have the wrong sign where couplings compete.", "A coupling's neighbours are the number of such pairs that an atom of its first site has, on average.", "An element's sites are numbered as they come in the structure.", "The values leave out spin–orbit coupling.", "The remaining notes are on the crystal's structure and ground state.", "r²SCAN can give a metal moments that are too large, or that the real one lacks, and can choose the wrong order."], "caution": "Some of these results are doubtful; see the notes after them.", "values": {"curie_temperature_K": 450, "mean_field_temperature_K": 577, "curie_weiss_temperature_K": 525, "model_keeps_the_order": true, "magnon_bandwidth_meV": 686, "spin_wave_stiffness_meV_Å2": 543, "exchange_stiffness_pJ_per_m": 8.6, "mean_spins_with_what_they_induce_μB": {"Ni": 1.17, "Ir2": 0.48}, "chief_couplings": [{"pair": "Ir2–Ir2", "distance_Å": 2.67, "neighbours": 2, "J_meV": 6.8}, {"pair": "Ir2–Ir2", "distance_Å": 2.68, "neighbours": 2, "J_meV": 6.0}, {"pair": "Ir2–Ir2", "distance_Å": 3.78, "neighbours": 4, "J_meV": 1.0}, {"pair": "Ir2–Ir2", "distance_Å": 3.8, "neighbours": 2, "J_meV": -0.24}, {"pair": "Ni–Ir2", "distance_Å": 2.68, "neighbours": 8, "J_meV": 18.1}, {"pair": "Ni–Ir2", "distance_Å": 4.62, "neighbours": 8, "J_meV": 3.7}, {"pair": "Ni–Ir2", "distance_Å": 4.65, "neighbours": 8, "J_meV": 2.1}, {"pair": "Ni–Ni", "distance_Å": 2.68, "neighbours": 2, "J_meV": -1.7}, {"pair": "Ni–Ni", "distance_Å": 5.36, "neighbours": 2, "J_meV": 5.4}, {"pair": "Ni–Ni", "distance_Å": 5.36, "neighbours": 8, "J_meV": 1.0}, {"pair": "Ni–Ni", "distance_Å": 7.6, "neighbours": 2, "J_meV": -1.6}]}, "structure": {"cell": {"a": 5.33, "b": 7.597, "c": 2.683}, "sites": [["Ni", "2a", 0, 0, 0], ["Ir", "2b", 0.5, 0, 0], ["Ir", "4f", 0.25, 0.25, 0.5]], "relaxed_in": "r²SCAN", "starting_structure": "a calculated one from the Alexandria database"}, "ground_state": {"method": "r²SCAN", "program": "dft", "energy_above_hull_meV_per_atom": 51, "magnetic_order": "ferromagnetic"}, "notes_on_the_results": {"notes": ["In this calculation it is a metal. The moment on Ir1 (0.23 μB) counts as induced, and not as a spin. Induced moments are by Hirshfeld's partitioning.", "All of one atom's couplings add up to: Ni +209, Ir2 +105 meV. The model fades them out between 12 and 24 Å, and each sum is of the faded ones, though the chief couplings are given whole.", "In the model this order is stable against every small turn, so no spiral, canting or other order lies lower.", "Moments this small change their size as they turn, which the model leaves out, so the temperatures may be wrong by a factor of two or more.", "The magnons are from linear spin-wave theory without anisotropy. Their stiffness is the geometric mean of three principal values that run from 490 to 590 meV Å². The higher magnons would be broadened by the electrons' spin flips. The model holds these small moments at a fixed size, so its magnons may be far off.", "The response is on a k-mesh of 2,000 points, with a smearing of 0.1 eV.", "A metal's distant couplings converge slowly. In our test on 142 metals of up to 16 atoms, by the force theorem, a k-mesh 1.5 times as fine, with the couplings faded out by 36 Å, changed the mean-field temperature by a median 1%. It changed those stiffnesses and magnon speeds that we would give as values by a median 3%, and one in ten by over 14%, and it reversed the order's stability against small turns in 9 of the metals.", "The remaining notes are on the crystal's structure and ground state.", "Another structure of this formula, one from the Materials Project in space group I4/mmm, lies 32 meV per atom below the crystal."]}, "run_times": {"this_property": ["r²SCAN single point (4 atoms, 250 k-points, spin-polarised, light settings): 7 s on 4 vCPUs (Intel Xeon).", "r²SCAN single point with exchange couplings (4 atoms, 2,000 k-points, spin-polarised): 21 min on 4 vCPUs (Intel Xeon).", "UppASD, classical Heisenberg Monte Carlo temperature scan with the model's ground state and spin waves (3 spins and 4,743 couplings per cell, supercells of some thousands of spins): 10 min on 4 vCPUs (AMD EPYC).", "Together these used 2.1 vCPU-hours."]}}